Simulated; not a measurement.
{"formula": "BaCaTi2O6", "space_group": "Amm2", "property": "piezoelectric response", "method": {"name": "r²SCAN, from the Berry phases and stresses of strained cells, the Born charges and the vibrations at Γ, at 0 K", "program": "dft", "known_error": "In our tests of r²SCAN on three crystals like wurtzite, d₃₃ was 2 to 20% from the measured one, and a soft crystal's coefficients, or those whose electrons' and atoms' parts largely cancel, can be much further off."}, "notes": ["The coefficients are the independent ones of one domain, in Voigt's notation, with x along a and y in the plane of a and b. e is for a held strain, and d for a free crystal. Both change sign in the inverted crystal.", "The remaining notes are on the crystal's structure and ground state.", "The gap in r²SCAN is typically 20 to 30% too narrow, by our tests."], "structure": {"cell": {"a": 3.828, "b": 7.652, "c": 8.689}, "sites": [["Ba", "2a", 0, 0, 0], ["Ca", "2a", 0, 0, 0.4378], ["Ti", "4e", 0.5, 0.2386, 0.7302], ["O", "2b", 0.5, 0, 0.2481], ["O", "2b", 0.5, 0, 0.7929], ["O", "4d", 0, 0.2444, 0.271], ["O", "4e", 0.5, 0.213, 0.5264]], "relaxed_in": "r²SCAN", "starting_structure": "a calculated one, made by putting other elements into a structure from the Materials Project or the Crystallography Open Database and relaxing it with the learned potential PET-OMat"}, "values": {"largest_longitudinal_e_C_per_m2": 2.84, "largest_longitudinal_d_pC_per_N": 71.7, "largest_shear_d_pC_per_N": 65.1, "size_of_hydrostatic_d_pC_per_N": 41.0, "largest_longitudinal_g_mV_m_per_N": 239, "largest_thickness_coupling_k2_percent": 41.7, "largest_shear_thickness_coupling_k2_percent": 22.3, "largest_clamped_film_e31f_C_per_m2": 2.85, "largest_harvesting_figure_GPa": 34.6, "e_C_per_m2": {"e15": -2.22, "e24": -2.1, "e31": -0.65, "e32": -0.72, "e33": -2.66}, "d_pC_per_N": {"d15": -27.0, "d24": -28.0, "d31": 18.6, "d32": 12.2, "d33": -71.7}, "elastic_constants_GPa": {"C11": 275, "C12": 103, "C13": 97.9, "C22": 253, "C23": 79.9, "C33": 76.1, "C44": 75.0, "C55": 82.4, "C66": 103}}, "ground_state": {"method": "r²SCAN", "program": "dft", "energy_above_hull_meV_per_atom": 31, "magnetic_order": "none"}, "notes_on_the_results": {"notes": ["The longitudinal e is largest in size along (x, y, z) = (0.55, 0.00, 0.84), at −2.84 C/m². Of that, +0.05 comes from the electrons with the atoms held, and −2.89 from the atoms' shifts.", "A plate's most nearly longitudinal thickness vibration has a coupling k² of up to 41.7%, with the plate's normal along c. Along it, the static permittivity with the cell held is 14.7, and the stiffness against stretching is 76 GPa. A shear thickness vibration's k² is up to 22.3%, with the normal along (x, y, z) = (0.53, 0.00, 0.85). Its motion is along (x, y, z) = (−0.64, 0.00, 0.77), with an e of 1.11 C/m² in size and a stiffness at zero field of 22.3 GPa. The static permittivity along that normal is 21.8.", "In a film that its substrate holds in the plane, the transverse coefficient e₃₁,f, which is the charge on its faces for a stretch in the plane, is up to 2.85 C/m² in size, with the film's normal along (x, y, z) = (0.00, 0.32, 0.95). With that normal, e₃₁,f is +2.85 C/m² for a stretch along (x, y, z) = (1.00, 0.00, 0.00), against +1.68 for one across that. Of the +2.85, −1.14 comes from the electrons with the atoms held, and +3.99 from the atoms' shifts. The harvesting figure e₃₁,f²/ε is up to 34.6 GPa, with the normal along c, where e₃₁,f is 2.78 C/m² in size and the film's relative permittivity is 25.2.", "In size, the largest longitudinal d is 71.7 pC/N, along c. The largest voltage coefficient g of a plate with electrodes on its faces, which is d over the free crystal's permittivity, both along its normal, is 239 mV m/N, along c. The largest shear coefficient of any cut is 65.1 pC/N in size, with the field along (x, y, z) = (0.64, 0.00, 0.77), and the shear in a plane that contains the field. The hydrostatic coefficient, which is the polarisation that an equal pressure on all sides gives, is 41.0 pC/N in size. For a field along the polar axis, in whichever sense gives the larger result, the least of the three principal strain coefficients is −18.6 pC/N."]}, "run_times": {"this_property": ["r²SCAN DFPT Γ-point phonons, permittivity and Born charges with their ground state (10 atoms, 72 k-points, further k-points of its own for the field's response): 22 s on 16 vCPUs (AMD EPYC).", "r²SCAN single point with Berry-phase polarisation, 7 runs (10 atoms, 175 k-points): 8 to 22 s each on 4 vCPUs, summing to 1.8 min.", "Together these used 13 vCPU-minutes."]}}